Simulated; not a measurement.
{"formula": "C18H16O3", "space_group": "P2_1", "property": "orbital make-up of the electronic states", "method": {"name": "r²SCAN+rVV10, with Löwdin's projections of the states", "program": "our DFT code", "known_error": "In our tests on 61 crystals, our DFT code and VASP agreed within 0.05 eV on a centre and 1 point on a share nine times in ten, but another choice of orbitals often changes a share by 10 to 60% of itself, and typically moves a centre by 0.1 eV, or by 0.3 for an early metal's d and 0.7 for a metal's p."}, "notes": ["Our DFT code projects the states on free atoms' orbitals, made orthogonal by Löwdin's method, and our own script averages over energy, so counts and shares are approximate.", "A shell's centre is the mean energy of the middle 80% of its filled states, over all its element's atoms, and its marks are the means around their 10% and 90% points. Its count includes its share of the bonds, so a formally empty shell has one too.", "Energies are from the valence-band top, and states are counted down to −12 eV. A shell may have gaps between its marks, so its centre is a mean and needn't be a level. Weight in a distant band can pull a mark far out, and the centre too.", "The shares of the highest filled and the lowest empty state are means over any states that are degenerate with them. Those within 0.3 eV can differ, since a flatter band nearby can outweigh that state.", "The rest of the states lies in shells that aren't named, such as most elements' outer s, or in no orbital, as between the atoms.", "The remaining notes are on the crystal's structure and ground state.", "In a crystal of molecules, the gap in r²SCAN+rVV10 was typically 35 to 45% narrower than by G₀W₀ in our tests."], "caution": "Some of these results are doubtful; see the notes after them.", "structure": {"cell": {"a": 3.865, "b": 9.669, "c": 17.703, "beta": 92.15}, "sites": [["C", "2a", 0.0045, 0, 0.0735], ["C", "2a", 0.0144, 0.0466, 0.3561], ["C", "2a", 0.0497, 0.0296, 0.4334], ["C", "2a", 0.0727, 0.969, 0.9989], ["C", "2a", 0.1252, 0.9141, 0.1315], ["C", "2a", 0.1491, 0.165, 0.3224], ["C", "2a", 0.2183, 0.1289, 0.4797], ["C", "2a", 0.2419, 0.106, 0.5603], ["C", "2a", 0.2637, 0.8515, 0.9826], ["C", "2a", 0.2601, 0.2869, 0.209], ["C", "2a", 0.321, 0.265, 0.367], ["C", "2a", 0.3136, 0.7949, 0.1153], ["C", "2a", 0.3537, 0.246, 0.4444], ["C", "2a", 0.3808, 0.7644, 0.0401], ["C", "2a", 0.4008, 0.1543, 0.6925], ["C", "2a", 0.3957, 0.1884, 0.6134], ["C", "2a", 0.4538, 0.7411, 0.2527], ["C", "2a", 0.4545, 0.7022, 0.1752], ["H", "2a", 0.0212, 0.5353, 0.0468], ["H", "2a", 0.057, 0.4381, 0.5406], ["H", "2a", 0.1217, 0.4709, 0.6791], ["H", "2a", 0.0666, 0.9402, 0.189], ["H", "2a", 0.1494, 0.5899, 0.9133], ["H", "2a", 0.1184, 0.0123, 0.58], ["H", "2a", 0.1645, 0.3861, 0.2289], ["H", "2a", 0.1917, 0.2739, 0.1493], ["H", "2a", 0.2963, 0.0356, 0.7711], ["H", "2a", 0.3259, 0.8303, 0.9245], ["H", "2a", 0.3441, 0.8381, 0.2703], ["H", "2a", 0.431, 0.3562, 0.3417], ["H", "2a", 0.4917, 0.3237, 0.4779], ["H", "2a", 0.4673, 0.1735, 0.972], ["H", "2a", 0.4756, 0.7841, 0.401], ["H", "2a", 0.4592, 0.7821, 0.7819], ["O", "2a", 0.1002, 0.1742, 0.2467], ["O", "2a", 0.2597, 0.0356, 0.7123], ["O", "2a", 0.4153, 0.0872, 0.8439]], "relaxed_in": "r²SCAN+rVV10", "starting_structure": "a measured one from the Crystallography Open Database"}, "values": {"filled_shells": {"C 2p": {"electrons_per_atom": 2.8, "centre_eV": -5.21, "lower_mark_eV": -9.7, "upper_mark_eV": -1.3}, "H 1s": {"electrons_per_atom": 0.7, "centre_eV": -6.2, "lower_mark_eV": -10.1, "upper_mark_eV": -3.4}, "O 2p": {"electrons_per_atom": 4.5, "centre_eV": -4.64, "lower_mark_eV": -8.7, "upper_mark_eV": -1.2}}, "shares_within_0.3_eV_of_the_valence_band_top_percent": {"C 2p": 83, "O 2p": 15, "H 1s": 1, "the rest": 1}, "shares_within_0.3_eV_of_the_conduction_band_bottom_percent": {"C 2p": 81, "O 2p": 16, "H 1s": 1, "the rest": 3}, "shares_of_the_highest_filled_state_percent": {"C 2p": 85, "O 2p": 13, "H 1s": 1, "the rest": 1}, "shares_of_the_lowest_empty_state_percent": {"C 2p": 82, "O 2p": 15, "the rest": 2}}, "ground_state": {"method": "r²SCAN+rVV10", "program": "our DFT code", "energy_above_hull_meV_per_atom": 197, "magnetic_order": "none"}, "notes_on_the_results": {"notes": ["What a shell has below the lowest energy that is counted, as in the 2s bands of N, O and F, is left out, so its count can be short. That limit may run through a band here, so the marks and centres of H 1s may depend on it.", "The remaining notes are on the crystal's structure and ground state.", "Its volume ends 5% smaller than in the measured structure from which it began. The calculation leaves out thermal and zero-point expansion."]}, "run_times": {"this_property": ["Our DFT code, r²SCAN+rVV10 single point with density of states (74 atoms, 63 k-points, 336-point k-mesh for the density of states): 6.8 min on 16 vCPUs (Intel Xeon)."]}}